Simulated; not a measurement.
{"material": "amorphous SiO₂/largely crystalline HfO₂ with an oxide layer of 50% Ba and 50% Yb", "family": "dipole layers between amorphous silica and largely crystalline hafnia", "design": {"dopant": "Ba", "codopant": "Yb", "share": 50}, "added_cations_1e14_per_cm2": {"Ba": 3.63, "Yb": 3.63}, "method": "Learned potentials made this structure. NEP89 quenched the two films, and PET-MAD relaxed them, and then, with every mass set to 25 u, melted the middle of the stack at 5000 K, held it at 3200 K for 4.5 ps, cooled it to 1400 K in 9 ps and then to 100 K, and relaxed it. r²SCAN in VASP at 420 eV (PAW, Γ point, dipole correction) then relaxed it for up to 12 steps, towards 0.12 eV/Å. Atoms tagged 0 stayed where the potentials put them, and those tagged 2 moved as one body. A threshold shift is the vacuum step of a blank, which is the same stack with a layer of HfO₂, less this stack's. The learned potential is poor for open 4f shells, so it melted Lu in place of Yb, and only the DFT relaxation tells the two apart. There Yb is trivalent, with its 4f electrons held in the core, so their levels are left out of the gap. Our DFT code has no PAW file of Eu, Gd or Yb with 4f in the core, so VASP calculated these cells. The undoped ones are our DFT code's.", "check_against_measurements": "This method missed its check: for six elements, differences between mean shifts were 0.32 V off, where 0.25 was allowed and predicting no change gives 0.44. That supports a large change's direction, and not its size. The other quantities are unchecked. No measured shift was compared for Ba. No measured shift was compared for Yb.", "limits": "There is no silicon channel, gate metal or fixed charge, and the layer was put at the interface by hand. The potentials have no explicit long-range electrostatics. PET-MAD's energies favour large dipoles more than r²SCAN's do, so it probably exaggerates differences between layers. The slab's free faces can set its gap. The melt's height is fixed by an assumed volume for each oxide, which the added thickness mostly repeats.", "note": "This is one small glass. Its step scatters from glass to glass by 0.6 to 1.2 V, depending on the layer, so only the mean of many is a prediction. A state's shares are of its weight inside VASP's PAW spheres, and another division would give other shares.", "zero_of_the_shifts": "The blank only adds HfO₂ to HfO₂, which should shift nothing, yet its vacuum step lies 0.26 ± 0.05 V from that of the stack with no layer, for an unknown cause. So the zero of these shifts is unsure by about that much, and those from the blank were mostly more negative than the measured ones.", "threshold_shift_of_all_cells_V": {"mean": -0.922, "standard_error": 0.08, "cells": 127, "mean_from_the_stack_with_no_layer": -0.654}, "r2SCAN": {"vacuum_step_hafnia_less_silica_eV": -0.208, "slab_gap_eV": 3.856, "highest_filled_state_shares": {"O": 0.86, "Si": 0.0, "Hf": 0.02, "Yb": 0.1, "Ba": 0.02}, "lowest_empty_state_shares": {"O": 0.47, "Si": 0.26, "Hf": 0.06, "Yb": 0.2, "Ba": 0.01}, "threshold_shift_V": -1.494, "largest_force_left_eV_per_angstrom": 0.293, "dopants": {"Ba": {"effective_coordination_number": 6.48, "oxygen_bond_angstrom": 2.792, "share_of_its_oxygens_on_Si": 0.32, "share_of_its_oxygens_on_Hf": 0.72}, "Yb": {"effective_coordination_number": 4.69, "oxygen_bond_angstrom": 2.168, "share_of_its_oxygens_on_Si": 0.47, "share_of_its_oxygens_on_Hf": 0.53}}, "Si_O_Si_bridges": 43, "oxygens_on_one_Si": 10, "O_O_bonds": 0}, "structure_from_the_learned_potentials": {"cell_angstrom": [10.5, 10.5, 29.0], "elements": "O O O O O Si Si Si Si O Si Si O O O O O O O O Si Si O O Si Si O O O O Si O O Si Si O O Si O O Si Si Si Si O Si O O O O O O Si Si O O O Si O O O O O Si O O O O O Si O O Hf O Hf Hf Hf Hf O O O O O O O O O O O Hf O O O O O O O O O O O O O O Hf Hf Hf O O O O O Hf Hf Hf O O O O O Hf Hf Hf Hf Hf Hf O Hf O Hf Hf O O O O O Hf Hf O O Hf O O O O Yb Ba O O O O O Yb Ba Yb O O Ba Ba O O Yb", "tags": "011010011110010011100101011000111100001111111011100001110000000000111001221111211121211221222121121212211212212121211212122122221122111121222112111111111111111111", "positions_angstrom": [[1.5, 6.109, 8.421], [0.276, 4.111, 12.408], [1.588, 9.824, 10.443], [9.453, 1.032, 5.094], [9.073, 5.368, 14.182], [4.208, 8.184, 6.099], [9.647, 2.476, 5.889], [7.574, 6.113, 14.089], [9.684, 7.912, 11.397], [4.28, 10.141, 10.91], [8.006, 4.625, 9.314], [3.072, 6.487, 8.287], [7.533, 4.379, 7.79], [9.675, 5.043, 9.157], [8.498, 3.562, 5.475], [2.8, 2.696, 7.413], [1.984, 1.696, 9.498], [3.065, 8.149, 11.962], [5.538, 7.524, 11.348], [9.347, 2.106, 7.452], [7.524, 4.675, 6.204], [0.018, 5.435, 13.303], [7.769, 8.031, 7.532], [5.207, 3.509, 11.08], [6.704, 9.218, 7.562], [10.465, 6.498, 8.695], [6.735, 5.325, 15.218], [3.265, 4.152, 5.329], [8.193, 6.123, 5.819], [9.105, 8.671, 5.292], [2.807, 9.733, 11.528], [6.789, 2.127, 12.728], [9.532, 0.436, 9.541], [6.536, 2.559, 11.224], [9.963, 10.041, 5.605], [0.976, 9.902, 5.086], [5.645, 8.907, 6.377], [2.952, 1.328, 8.278], [6.351, 1.129, 10.366], [1.194, 5.68, 14.373], [6.947, 6.737, 11.275], [3.992, 6.967, 11.326], [0.155, 0.108, 10.721], [3.835, 4.004, 11.864], [10.217, 7.514, 9.908], [2.338, 2.895, 5.856], [0.31, 1.529, 11.491], [3.597, 6.7, 9.792], [7.22, 5.91, 9.915], [3.351, 7.867, 7.452], [0.69, 3.065, 5.724], [9.98, 10.101, 7.227], [4.397, 5.188, 5.967], [5.29, 0.091, 9.722], [5.984, 9.279, 9.038], [2.568, 3.93, 10.881], [5.934, 4.643, 5.764], [2.359, 10.478, 5.701], [3.961, 5.355, 7.535], [3.424, 9.337, 5.279], [2.252, 0.192, 7.333], [2.692, 1.472, 5.106], [4.458, 0.77, 8.541], [8.807, 7.499, 6.426], [10.143, 7.243, 7.289], [4.354, 6.725, 5.352], [3.536, 3.133, 13.195], [7.068, 5.794, 12.574], [7.76, 3.365, 10.312], [9.003, 0.622, 8.009], [7.481, 0.161, 7.579], [4.004, 5.618, 12.194], [3.991, 5.015, 23.485], [5.141, 3.264, 23.91], [3.055, 8.85, 19.651], [1.838, 5.431, 16.275], [6.99, 8.433, 19.518], [4.897, 9.625, 17.078], [10.391, 3.274, 23.914], [1.435, 10.238, 20.267], [4.008, 0.248, 20.045], [0.973, 1.771, 18.28], [2.699, 3.272, 23.861], [1.478, 3.254, 20.322], [5.461, 5.016, 22.096], [9.253, 6.931, 16.735], [1.608, 7.32, 19.879], [5.46, 8.517, 22.094], [10.387, 10.273, 23.909], [8.412, 8.641, 16.196], [7.946, 10.271, 23.86], [7.988, 8.521, 21.902], [5.462, 1.519, 22.091], [6.87, 8.756, 17.422], [2.696, 10.269, 23.857], [4.954, 8.467, 19.102], [8.941, 3.109, 19.068], [2.74, 1.524, 21.902], [3.712, 4.843, 16.145], [2.738, 8.523, 21.897], [2.956, 9.754, 17.843], [5.138, 10.268, 23.907], [5.136, 6.766, 23.909], [4.734, 0.033, 15.323], [3.265, 4.703, 19.775], [1.326, 10.274, 22.384], [2.37, 1.452, 19.694], [7.989, 5.02, 21.904], [10.387, 6.77, 23.91], [8.262, 2.631, 15.988], [7.944, 6.774, 23.86], [1.907, 4.934, 18.375], [6.58, 3.268, 22.384], [5.564, 1.479, 19.631], [1.33, 3.274, 22.386], [4.452, 7.881, 16.219], [6.899, 6.618, 20.273], [7.991, 1.523, 21.903], [6.784, 10.342, 20.238], [7.948, 3.271, 23.861], [0.29, 3.634, 18.599], [3.989, 8.517, 23.482], [9.239, 8.52, 23.488], [7.772, 4.743, 19.659], [6.576, 6.767, 22.385], [9.242, 5.02, 23.488], [2.695, 6.772, 23.853], [3.994, 1.517, 23.485], [9.727, 10.048, 16.906], [9.415, 1.093, 15.654], [6.577, 10.269, 22.384], [0.21, 8.523, 22.098], [4.52, 5.768, 18.921], [6.523, 3.229, 20.272], [7.073, 5.072, 17.865], [0.204, 4.197, 16.646], [9.243, 1.523, 23.489], [0.008, 7.18, 18.519], [0.212, 1.526, 22.098], [2.74, 5.018, 21.9], [1.324, 6.772, 22.381], [1.388, 7.23, 16.971], [0.639, 1.343, 14.77], [0.21, 5.022, 22.096], [3.93, 2.825, 19.392], [1.618, 2.109, 13.138], [2.116, 9.315, 15.313], [9.02, 8.409, 19.086], [8.056, 7.905, 11.394], [5.735, 0.989, 17.793], [10.287, 6.831, 12.425], [9.973, 9.472, 11.708], [5.218, 6.067, 16.934], [5.502, 2.634, 15.215], [8.584, 4.705, 16.383], [9.723, 5.495, 19.174], [8.237, 10.267, 14.819], [9.39, 0.514, 19.604], [6.312, 9.95, 13.211], [2.494, 0.114, 12.824], [7.648, 7.688, 14.448], [0.79, 3.272, 10.272]]}, "structure_after_r2SCAN": {"cell_angstrom": [10.5, 10.5, 29.0], "elements": "O O O O O Si Si Si Si O Si Si O O O O O O O O Si Si O O Si Si O O O O Si O O Si Si O O Si O O Si Si Si Si O Si O O O O O O Si Si O O O Si O O O O O Si O O O O O Si O O Hf O Hf Hf Hf Hf O O O O O O O O O O O Hf O O O O O O O O O O O O O O Hf Hf Hf O O O O O Hf Hf Hf O O O O O Hf Hf Hf Hf Hf Hf O Hf O Hf Hf O O O O O Hf Hf O O Hf O O O O Yb Ba O O O O O Yb Ba Yb O O Ba Ba O O Yb", "tags": "011010011110010011100101011000111100001111111011100001110000000000111001221111211121211221222121121212211212212121211212122122221122111121222112111111111111111111", "positions_angstrom": [[1.5, 6.109, 8.421], [0.418, 4.24, 12.226], [1.652, 9.814, 10.441], [9.453, 1.032, 5.094], [9.354, 5.35, 14.116], [4.208, 8.184, 6.099], [9.647, 2.476, 5.889], [7.847, 6.065, 14.042], [9.745, 7.973, 11.371], [4.349, 10.108, 10.891], [8.057, 4.616, 9.297], [3.072, 6.487, 8.287], [7.533, 4.379, 7.79], [9.694, 5.069, 9.126], [8.498, 3.562, 5.475], [2.8, 2.696, 7.413], [1.917, 1.655, 9.446], [3.126, 8.102, 11.928], [5.602, 7.458, 11.348], [9.347, 2.106, 7.452], [7.524, 4.675, 6.204], [0.246, 5.519, 13.199], [7.769, 8.031, 7.532], [5.409, 3.517, 11.081], [6.704, 9.218, 7.562], [10.473, 6.517, 8.692], [7.054, 5.24, 15.165], [3.265, 4.152, 5.329], [8.193, 6.123, 5.819], [9.105, 8.671, 5.292], [2.886, 9.683, 11.505], [7.021, 2.05, 12.65], [9.584, 0.484, 9.529], [6.704, 2.511, 11.174], [9.963, 10.041, 5.605], [0.976, 9.902, 5.086], [5.645, 8.907, 6.377], [2.952, 1.328, 8.278], [6.416, 1.121, 10.288], [1.495, 5.736, 14.179], [7.035, 6.719, 11.27], [4.055, 6.916, 11.314], [0.236, 0.159, 10.694], [4.042, 3.919, 11.908], [10.256, 7.554, 9.881], [2.338, 2.895, 5.856], [0.402, 1.558, 11.503], [3.622, 6.657, 9.783], [7.26, 5.879, 9.907], [3.351, 7.867, 7.452], [0.69, 3.065, 5.724], [9.98, 10.101, 7.227], [4.397, 5.188, 5.967], [5.326, 0.089, 9.702], [5.984, 9.259, 9.025], [2.722, 3.579, 11.042], [5.934, 4.643, 5.764], [2.359, 10.478, 5.701], [3.961, 5.355, 7.535], [3.424, 9.337, 5.279], [2.252, 0.192, 7.333], [2.692, 1.472, 5.106], [4.458, 0.77, 8.541], [8.807, 7.499, 6.426], [10.143, 7.243, 7.289], [4.354, 6.725, 5.352], [3.848, 3.077, 13.272], [7.263, 5.766, 12.547], [7.902, 3.314, 10.25], [9.003, 0.622, 8.009], [7.481, 0.161, 7.579], [4.058, 5.547, 12.145], [4.506, 5.09, 23.27], [5.656, 3.339, 23.695], [3.536, 8.894, 19.497], [2.235, 5.517, 16.066], [7.465, 8.506, 19.339], [5.335, 9.679, 16.944], [10.906, 3.348, 23.699], [1.941, 10.309, 20.07], [4.51, 0.324, 19.84], [1.496, 1.832, 18.087], [3.214, 3.346, 23.646], [1.94, 3.327, 20.106], [5.977, 5.09, 21.881], [9.699, 6.961, 16.608], [2.1, 7.334, 19.718], [5.976, 8.592, 21.879], [10.903, 10.347, 23.694], [8.82, 8.622, 16.03], [8.461, 10.346, 23.644], [8.503, 8.595, 21.687], [5.977, 1.593, 21.876], [7.322, 8.818, 17.274], [3.211, 10.343, 23.642], [5.431, 8.545, 18.949], [9.347, 3.254, 18.52], [3.255, 1.598, 21.686], [4.099, 4.959, 15.958], [3.254, 8.597, 21.682], [3.41, 9.795, 17.71], [5.653, 10.342, 23.691], [5.651, 6.84, 23.694], [5.035, 0.101, 15.221], [3.669, 4.788, 19.573], [1.842, 10.348, 22.168], [2.886, 1.523, 19.516], [8.504, 5.094, 21.689], [10.902, 6.844, 23.695], [8.54, 2.628, 15.738], [8.459, 6.848, 23.645], [2.346, 4.986, 18.129], [7.095, 3.342, 22.169], [6.048, 1.563, 19.455], [1.845, 3.348, 22.171], [4.955, 7.965, 16.043], [7.392, 6.694, 20.087], [8.506, 1.598, 21.688], [7.279, 10.422, 20.03], [8.463, 3.346, 23.646], [0.78, 3.677, 18.348], [4.504, 8.591, 23.267], [9.754, 8.595, 23.272], [8.272, 4.843, 19.478], [7.091, 6.842, 22.17], [9.757, 5.094, 23.273], [3.21, 6.847, 23.638], [4.509, 1.592, 23.27], [10.056, 10.143, 16.698], [9.661, 1.084, 15.399], [7.092, 10.343, 22.169], [0.726, 8.597, 21.882], [4.91, 5.874, 18.751], [7.088, 3.281, 20.068], [7.509, 5.251, 17.75], [0.637, 4.247, 16.422], [9.758, 1.597, 23.274], [0.452, 7.214, 18.36], [0.727, 1.601, 21.883], [3.255, 5.092, 21.684], [1.84, 6.846, 22.166], [1.819, 7.302, 16.808], [0.935, 1.392, 14.668], [0.725, 5.096, 21.88], [4.423, 2.922, 19.256], [1.9, 2.112, 13.034], [2.417, 9.511, 15.326], [9.51, 8.482, 18.914], [8.116, 7.916, 11.347], [6.187, 1.059, 17.62], [10.421, 6.94, 12.396], [10.011, 9.534, 11.662], [5.654, 6.147, 16.768], [5.808, 2.666, 15.169], [8.965, 4.616, 16.314], [10.232, 5.533, 19.07], [8.574, 10.182, 14.597], [9.879, 0.594, 19.36], [6.514, 9.911, 13.162], [2.63, 0.104, 12.78], [7.933, 7.636, 14.388], [0.855, 3.29, 10.302]]}, "run_times": ["melt and quench of 2 cells with the learned potential PET-MAD, 64 runs (162 atoms): 2,030 to 5,521 s each on 4 vCPUs (AMD EPYC, Intel Xeon).", "r²SCAN relaxation in VASP, 128 runs (162 atoms): 865 to 6,816 s each on 16 vCPUs (AMD EPYC, Intel Xeon).", "HSE06 single point in VASP, 4 runs (162 atoms): 1,138 to 2,024 s each on 16 vCPUs (AMD EPYC, Intel Xeon)."]}